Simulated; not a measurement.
{"step": "SiF2* → SiF* + F*", "face": "C54-TiSi₂(111)", "about": "Part of a network of reactions for the thermal atomic layer deposition of TiSi2 on itself. The slab was cut from the crystal at rev-vdW-DF2's lattice (a = 4.805, b = 8.267, c = 8.541 Å), and is 6.9 Å thick, with its lowest 42% of atoms held and Si outermost. In rev-vdW-DF2 it had the lowest surface energy of 26 endings of 9 low-index faces that aren't polar, each in its smallest cell, at chemical potentials midway between those of the film's equilibria with its two neighbouring solids. In rev-vdW-DF2's tests of this slab with Cl, CO and an adatom, a finer k-mesh than the energies' moved an energy of adsorption by up to 0.01 eV (1.1%), a wider cell (where the site was the same) by 0.006 eV (0.5%), and more held layers by 0.04 eV (3.5%), where the percentages are of those energies' mean size. The film is taken to be this form of the crystal, though it may grow in another, or be amorphous.", "method": "Plane-wave PAW DFT in our DFT code. rev-vdW-DF2 made the structures and vibrations, from starts that learned potentials proposed, and r²SCAN+rVV10, optB88-vdW and RPBE are single points on those structures. optB88-vdW is close kin to rev-vdW-DF2, so their agreement shows little, and RPBE has no dispersion, so it binds large fragments too weakly. A star marks what is adsorbed. Each fragment is alone in its cell on a clean face, where a film that grows is crowded and rough. Energies are electronic, with no zero-point energy unless they say so. The slab is Ti24Si48, with its lowest 30 atoms held, in a cell of 1.36 nm² by 22.5 Å, with a dipole correction. Its k-mesh is 2×2 shifted for structures and 3×3 for energies, which are extrapolated from a Gaussian smearing of 0.2 eV. Each energy had a search for lower electronic states. rev-vdW-DF2's also tested for a magnet, and the other methods have spin only where it found one. Wavenumbers are with the slab held still, so by the reduced mass the stretch of a bond to one of its atoms is too low, by up to about half where that atom is much the lighter. Reactants and products are each at their lowest found, and apart, from runs that aren't among those timed here. Free molecules and solids were relaxed in rev-vdW-DF2 too, in cells and meshes of their own, and each method has one cutoff for them and the slab. Atoms count as bonded within 1.22 times the sum of their covalent radii plus 0.1 Å, and hollows of different stacking aren't told apart.", "search": "The learned potential PET-MAD began 18 scans and 40 guesses with the bonds half made, and refined the lowest, which it also tried at 24 other places. Another learned potential climbed from 32 copies of the lowest tops. DFT tried 4 of the lowest paths, and a lower one may exist. Moves between sites and conformers are taken to be faster than the step. One calculator jumped between all these structures, which is the likely cause of any warning on its trajectory's energy.", "known_errors": ["Against 15 barriers of small molecules on Ru, Rh, Ir and NiAl, derived from measurements (three are those of functionals that match molecular beams, one of them RPBE), the mean absolute error was 0.41 eV (46% of the mean size) in rev-vdW-DF2, 0.50 (55%) in r²SCAN+rVV10, 0.35 (39%) in optB88-vdW and 0.16 (18%) in RPBE. On average rev-vdW-DF2 put the 7 from the gas 0.56 eV (77%) too low, the 5 splittings on the surface 0.29 eV (31%) too low and the 3 recombinations 0.28 eV (22%) too high. In rev-vdW-DF2, 29 differences between them of over 0.2 eV (0.87 on average) were 58% off, and 86% had the right sign. So rev-vdW-DF2 missed our pass mark (0.2 eV and 25%, with differences under 50% off and 85% right in sign). RPBE met it. Trends between faces are barely tested. No measured case had a halogen, a precursor or a large ligand, or was on Mo or a silicide.", "A random 162 steps were searched again on PET-MAD alone, about three times as hard and from another seed. In rev-vdW-DF2 its top was over 0.1 eV lower (about 14% of a typical barrier) in 24, and that much higher in 11. Only 10 of the lower ones were converged saddles that lead to the products, and those were at most 0.5 eV lower.", "As a test of the program alone, VASP made r²SCAN+rVV10 single points on the same structures for 1099 steps of smaller fragments without spin. Its barriers differed from our DFT code's by a mean 0.004 eV (0.6% of their mean size), and by at most 0.03."], "outcome": "The top is a saddle that was converged on DFT's forces, with a negative curvature along its mode. DFT relaxations from its two sides gave the structures before and after it. Those could stop at 0.05 eV/Å, so either may be a shelf and no true minimum.", "top_above_the_reactants_eV": {"rev-vdW-DF2": 0.88, "r²SCAN+rVV10": 1.01, "optB88-vdW": 0.92, "RPBE": 1.09, "range": "0.21 eV, 22% of their mean size (0.13 eV without RPBE)"}, "top_above_the_free_molecule_eV": {"rev-vdW-DF2": -0.79, "r²SCAN+rVV10": -0.99, "optB88-vdW": -0.69, "RPBE": -0.13, "range": "0.86 eV, 132% of their mean size (0.30 eV without RPBE)", "signs": "agree"}, "reaction_energy_eV": {"rev-vdW-DF2": 0.42, "r²SCAN+rVV10": 0.54, "optB88-vdW": 0.5, "RPBE": 0.41, "range": "0.13 eV, 28% of their mean size (0.12 eV without RPBE)", "signs": "agree"}, "rates": {"about": "By transition-state theory, at kT/h over the highest in free energy of the top and the two sides, with no tunnelling, diffusion or count of equivalent paths. Where two fragments meet, a constant is per site, and is to be multiplied by both coverages. The adsorbate's atoms vibrate harmonically on a rigid slab, with imaginary modes and those under 50 cm⁻¹ raised to that, which understates the entropy of what is loosely bound.", "°C": [200, 300, 400], "forward": {"rev-vdW-DF2_zero_point_change_to_the_top_eV": -0.03, "rev-vdW-DF2_prefactor_over_the_top_at_300_°C_per_s": "9.7e+11", "log10_rate_constant_per_s": {"rev-vdW-DF2": [2.9, 4.5, 5.6], "r²SCAN+rVV10": [1.5, 3.3, 4.6], "optB88-vdW": [2.5, 4.2, 5.3], "RPBE": [0.6, 2.6, 4.0], "range": [2.3, 1.9, 1.6], "range_without_RPBE": [1.4, 1.2, 1.0]}}, "backward": {"rev-vdW-DF2_zero_point_change_to_the_top_eV": -0.01, "rev-vdW-DF2_prefactor_over_the_top_at_300_°C_per_s": "2.2e+12", "log10_rate_constant_per_s": {"rev-vdW-DF2": [7.6, 8.5, 9.1], "r²SCAN+rVV10": [7.5, 8.3, 9.0], "optB88-vdW": [8.0, 8.8, 9.3], "RPBE": [5.2, 6.5, 7.3], "range": [2.8, 2.3, 2.0], "range_without_RPBE": [0.5, 0.5, 0.3]}}, "from_the_gas": {"about": "Of an ideal gas that is trapped at every collision, and then either leaves or takes this step, on 15 sites a nm².", "collisions_per_site_and_s_at_10_Pa": [9900.0, 9000.0, 8300.0], "log10_chance_per_collision": {"rev-vdW-DF2": [0.0, 0.0, 0.0], "r²SCAN+rVV10": [0.0, 0.0, 0.0], "optB88-vdW": [0.0, 0.0, -0.2], "RPBE": [-3.8, -3.9, -3.9], "range": [3.8, 3.9, 3.9], "range_without_RPBE": [0.0, 0.0, 0.2]}}}, "in_rev-vdW-DF2": {"apart": {"SiF2*": "Si to 2 Si and 1 Ti", "F*": "F to 1 Si", "SiF*": "Si to 3 Si and 2 Ti"}, "along_the_path": {"before": {"eV_against_the_top_on_the_structures_mesh": -0.24, "parting_Si2–F3_Å": 1.74, "bonded": "Si to 1 Si and 3 Ti; F to 1 Ti"}, "top": {"eV_against_the_top_on_the_structures_mesh": 0.0, "parting_Si2–F3_Å": 2.24, "bonded": "Si to 2 Si and 3 Ti; F to 1 Ti"}, "after": {"eV_against_the_top_on_the_structures_mesh": -0.11, "parting_Si2–F3_Å": 2.87, "bonded": "Si to 2 Si and 3 Ti; F to 1 Ti"}}, "at_the_top": {"bonds_to_the_slab_Å": {"Si2–Si(s)": [2.38, 2.75], "Si2–Ti(s)": [2.52, 2.79, 2.9], "F3–Ti(s)": [1.93]}, "own_bonds_Å": {"F1–Si2": 1.61, "Si2–F3": 2.24}, "bader_charge_e": -0.79, "bader_charges_e": {"F1": -0.86, "Si2": 0.8, "F3": -0.73}, "work_function_eV": {"clean": 4.68, "with_it": 4.98}, "d_band_centre_of_the_bonded_atoms_when_clean_eV": 1.1, "largest_move_of_a_slab_atom_Å": 1.31, "wavenumbers_cm-1": "167i 112 132 149 181 227 291 445 819", "structure_Å": "F1 0.00 0.00 1.89; Si2 -0.58 0.28 0.40; F3 -2.26 -1.04 1.08; Ti(s) 0.16 -0.57 -1.85; Ti(s) -2.77 -1.22 -0.77; Ti(s) 0.02 2.60 -1.02; Si(s) 1.87 1.01 -0.61; Si(s) -2.12 2.09 0.35"}}, "notes": ["No barrier was sought between the gas and its adsorbed state."], "notes_on_the_results": {"doubts": ["The top moves an atom of the slab by 1.31 Å, so it doesn't simply lie on the face as that was cut."]}, "run_times": ["a search for a fragment's poses with the learned potential PET-MAD (75 atoms): 504 s on 16 vCPUs (AMD EPYC).", "a search for a step's saddles with the learned potential PET-MAD (75 atoms): 346 s on 16 vCPUs (AMD EPYC).", "rev-vdW-DF2 search for a saddle and its ends in our DFT code, with the learned potential PET-MAD choosing the steps, 2 runs (75 atoms): 368 to 538 s each on 16 vCPUs (AMD EPYC).", "rev-vdW-DF2 relaxation of a slab in our DFT code (72 atoms): 25 s on 16 vCPUs (AMD EPYC).", "rev-vdW-DF2 single point on a slab in our DFT code, with a search for lower electronic states, 3 runs (72 to 75 atoms): 15 to 208 s each on 16 vCPUs (AMD EPYC).", "r²SCAN+rVV10 single point on a slab in our DFT code, with a search for lower electronic states, 2 runs (72 to 75 atoms): 68 to 121 s each on 16 vCPUs (AMD EPYC).", "optB88-vdW single point on a slab in our DFT code, with a search for lower electronic states, 2 runs (72 to 75 atoms): 23 to 29 s each on 16 vCPUs (AMD EPYC).", "RPBE single point on a slab in our DFT code, with a search for lower electronic states, 2 runs (72 to 75 atoms): 31 to 32 s each on 16 vCPUs (AMD EPYC).", "searches for saddles and their ends with a learned potential, and not DFT (75 atoms): 20 s on one shared H100.", "rev-vdW-DF2 force constants of an adsorbate by finite differences in our DFT code (75 atoms): 174 s on 16 vCPUs (AMD EPYC)."]}